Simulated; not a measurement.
{"formula": "Y2NpO6", "space_group": "Immm", "property": "Mössbauer parameters", "of": {"nucleus": "237Np"}, "method": {"name": "r²SCAN", "program": "dft", "known_error": "In our tests its isomer shifts missed 6 measured ones by 6 mm/s on average, of a range of 92."}, "notes": ["The parameters are for atoms at rest. They are calculated with harder PAW data than usual. Velocities are for the γ ray of 59.54 keV. They are calculated without the U, on the structure and in the magnetic order that r²SCAN+U gave. The coupling is eQVzz, for the ground level's tabulated quadrupole moment Q of +3886 mb (Stone, IAEA, INDC(NDS)-0833, 2021).", "The isomer shift is against NpAl₂, from the density at the nucleus by a straight line that is fitted to the measured shifts of 6 sites. So few sites, of which only one is in a metal, make the known error itself unsure. The one of Np(VI) was missed by 16 mm/s when it was left out of the fit. We haven't compared this nucleus's calculated couplings with measured ones.", "Spin–orbit coupling is left out, which can move the gradients at and beside Np. In our tests it moved some heavy elements' by next to nothing, and Bi's in Bi₂Se₃ by over half.", "The gradients are those of the magnetic state, whose order, uneven filling of the orbitals or slight distortion can give a site a gradient or an asymmetry that the structure's symmetry forbids.", "The remaining notes are on the crystal's structure and ground state.", "The ground state's moments on neptunium are the spins alone, without the orbital moments that spin–orbit coupling brings. The real moments on neptunium, and their order, may be quite different, or they may vanish.", "With spin–orbit coupling a gap in r²SCAN+U is usually too narrow, so it needn't be nearer the real one than the gap without.", "r²SCAN+U can choose the wrong magnetic order, or give one to a crystal that really has none."], "caution": "The crystal's structure or ground state is in some doubt; see the notes after the results.", "structure": {"cell": {"a": 3.885, "b": 5.302, "c": 10.911}, "sites": [["Y", "4i", 0, 0, 0.3364], ["Np", "2a", 0, 0, 0], ["O", "4h", 0, 0.2685, 0.5], ["O", "8l", 0, 0.2418, 0.1555]], "relaxed_in": "r²SCAN+U (U = 1 eV on Np)", "starting_structure": "a calculated one, made by putting other elements into a structure from the Materials Project or the Crystallography Open Database and relaxing it with the learned potential PET-OMat"}, "values": {"sites": {"Np": {"isomer_shift_mm_per_s": -51, "quadrupole_coupling_mm_per_s": null}}}, "ground_state": {"method": "r²SCAN+U", "program": "dft", "energy_above_hull_meV_per_atom": 8, "magnetic_order": "antiferromagnetic", "kind_of_order_is_decided_in_this_method": false}, "notes_on_the_results": {"notes": ["At Np the calculation gives a quadrupole coupling eQVzz of −36.56 mm/s, from Vzz = −18.7 along b and η = 0.67, with Vzz in 10²¹ V/m².", "No quadrupole coupling is given as a value, since the f shell may be partly filled, and this calculation can't be relied on for which of its orbitals are filled.", "No hyperfine field is given, since at Np it usually comes mostly from the 5f electrons' orbital moment, which needs spin–orbit coupling.", "The remaining notes are on the crystal's structure and ground state.", "The magnetic order is undecided, since the lowest states are too close to rank with confidence.", "The gap depends on the order: in r²SCAN+U and on the same k-points, another state, with a net moment of 1.0 μB per formula unit, has a gap that is 0.10 eV narrower.", "The electrons with a U may settle in several states, and this is the lowest that a search found in this cell."]}, "run_times": {"this_property": ["r²SCAN single point (18 atoms, 48 k-points, spin-polarised): 46 s on 4 vCPUs (Intel Xeon).", "r²SCAN single point (18 atoms, 180 k-points, spin-polarised): 44 s on 16 vCPUs (Intel Xeon).", "r²SCAN single point with electric field gradients (18 atoms, 180 k-points, spin-polarised, 800 eV cutoff): 1.8 min on 16 vCPUs (Intel Xeon).", "Together these used 44 vCPU-minutes."]}}